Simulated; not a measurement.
{"formula": "AgBS2", "space_group": "R3c", "property": "point defect", "of": {"defect": "Cl on S's site", "site": ["S", "18b", 0.0429, 0.2461, 0.6417]}, "method": {"name": "r²SCAN supercell at one k-point, searched from several starting structures in PBEsol, corrected for its size, and set against HSE06's band edges", "program": "VASP 6.6.1, with our DFT code for the band edges and the permittivity, and pydefect 0.10.1 for the correction"}, "notes": ["Charges from +1 to −1 were calculated, in a supercell of 48 atoms whose images lie 10.2 Å apart. There, at one mean-value k-point, away from Γ, VASP relaxed eleven defect structures with PBEsol, and then, with r²SCAN, the best at each charge that the defect held. A relaxation stops, often at its first step in the second functional, once it is predicted to gain under 4 meV more in the first or 8 meV in the second, and that gain is counted. One that runs out of steps may have up to 50 meV left. The size correction (after Kumagai and Oba) uses a static permittivity of 5.0 to 7.4 by axis. Of two sites it is on the one that is lowest at a charge of +1, by 1.17 eV in PBEsol. Its other charges were started only there, and on another site its levels may differ.", "Only the nearest neighbours are listed, so longer bonds may be left out.", "The remaining notes are on the crystal's structure and ground state.", "r²SCAN puts Cu's and Ag's filled d levels too high, so such a compound's gap is typically 0.6 to 1.1 eV too narrow, and can close."], "caution": "Some of these results are doubtful; see the notes after them.", "values": {"stable_charges": null, "transition_levels": null, "formation_energy_with_fermi_level_at_valence_band_top_eV": null, "formation_energy_with_fermi_level_in_mid_gap_eV": null}, "structure": {"cell": {"a": 15.517, "c": 7.322}, "sites": [["Ag", "18b", 0.0131, 0.4686, 0], ["B", "18b", 0.021, 0.1208, 0.6265], ["S", "18b", 0.0429, 0.2461, 0.6417], ["S", "18b", 0.131, 0.0229, 0.1217]], "relaxed_in": "r²SCAN", "starting_structure": "a guess, made by putting other elements into another crystal's structure, and relaxing or resizing it with learned potentials"}, "ground_state": {"method": "r²SCAN", "program": "our DFT code", "energy_above_hull_meV_per_atom": 0, "magnetic_order": "none"}, "notes_on_the_results": {"notes": ["The band edges are HSE06's, by our DFT code, 3.0 eV apart. Aligned by the mean electrostatic potential, HSE06's valence-band top lies 0.47 eV below r²SCAN's, and its conduction-band bottom 0.24 eV above r²SCAN's, whose gap is 2.33 eV with the supercell's settings. Unless it is said below, a deep level stays put while those edges move, so its depth changes by that edge's shift.", "The defect's levels aren't settled, since at a charge of −1 the whole cell rearranged. Started from the same rearrangement, the perfect supercell gains nothing that matters in PBEsol, so the rearrangement is the defect's own, and reaches too far for this cell.", "The study goes on without counting those runs of the defect, so none of the numbers below is settled. As the Fermi level rises through the gap, the defect's charge goes from +1 to −1. (+1/−1) lies 2.27 eV above the valence-band top and 0.77 eV below the conduction-band bottom. It takes more than one electron at once (negative U), and there the charge 0 lies 0.26 eV higher with its electron self-trapped (and its self-interaction taken out). A missing state could only deepen the donor level.", "At a charge of +1, it has 1 B at 1.77 Å, where S had 1 B at 1.80 Å and 3 Ag at 2.51 to 2.55 Å (of which 3 Ag are now 3.12 to 4.21 Å away), and one Ag atom has moved 1.5 Å away from the defect's site. At a charge of −1, it has 1 B at 1.92 Å and 1 Ag at 2.74 Å, where S had 1 B at 1.80 Å and 3 Ag at 2.51 to 2.55 Å (of which 2 Ag are now 3.02 to 3.21 Å away), and lies 0.8 Å off the site, and one Ag atom has moved 1.2 Å off its site.", "Formation energy, not settled: 1.25 eV with the Fermi level in mid-gap (−0.27 eV at the valence-band top and 1.23 eV at the conduction-band bottom), under the conditions of growth that favour the defect most, with chemical potentials, counted from the elements at 0 K, of −1.32 eV for Cl and −0.47 eV for S, in equilibrium with elemental Ag, solid B₂S₃ from our own calculations and solid BCl₃ from the Materials Project. Where the energy is below zero, the defect would form until it had moved the Fermi level.", "At a charge of 0 the defect can capture a hole from the valence-band top, which frees 2.52 eV. Its luminescence isn't settled, since its levels aren't, so these numbers are only for information. The atoms then move, by 5.0 amu^½ Å in mass-weighted distance, and give 0.51 eV to phonons, so the emission peaks at 2.01 eV. Of that relaxation, 0.10 eV is the correction for the cell's size, mostly for the ions' polarisation beyond it. The motion and its forces are only those within the cell. By the forces that set off that motion, the phonons' mean energy is 58 meV, and so the Huang–Rhys factor is 8.8. That makes the band 0.41 eV wide at half its height in the cold, and 0.45 eV at 300 K. The two states' parabolas cross 2.0 eV up, which is the classical barrier to capture without light. Any error in HSE06's gap passes into these energies. This capture is at the level (+1/0), 2.52 eV above the valence-band top and 0.51 eV below the conduction-band bottom. That isn't among the levels above, since the state at a charge of 0 misses being stable by 0.26 eV where it comes nearest. In that state the electron traps itself. 37% of its orbital is on one B, with 7% on another B and 7% on one Cl nearby. The first B's bond to Cl, of 1.77 Å, lengthens by 0.03 Å, and its 2 bonds to S, of 1.80 Å, lengthen by 0.03 Å. The B moves 0.27 Å out of the plane of those three.", "At a charge of −1 at least one starting structure didn't settle, or rearranged the whole cell, and is left out.", "These further numbers aren't settled. Another state at a charge of −1 isn't counted, since the whole cell rearranged. If it is counted, then by r²SCAN's own states, at +1, 0 and −1, without the trapped one, (+1/−1) lies 0.91 eV below the conduction-band bottom.", "The remaining notes are on the crystal's structure and ground state.", "Only estimates put some other structures of this formula higher, so one may still be lower. They rest partly on stored DFT results in our DFT code's r²SCAN+rVV10, shifted by a fit to the scale of our DFT code's r²SCAN, and partly on a structure that a learned potential relaxed, and DFT didn't."], "on_the_method": {"known_error": "Twenty donors' levels were 0.15 eV from measured ones on average, but the seven deeper than 0.1 eV were 0.4 off and the worst 1.4; formation energies were 0.5 eV off for Schottky and Frenkel pairs, nearly all in halides, and a like calculation of neutral oxygen vacancies was 0.8 eV off."}}, "run_times": {"this_property": ["Our DFT code, r²SCAN single point (24 atoms, 28 k-points): 29 s on 4 vCPUs (Intel Xeon).", "Our DFT code, HSE06 single point with band energies (24 atoms, 28 k-points, bands at 2 k-points): 3.8 min on 16 vCPUs (AMD EPYC).", "Our DFT code, r²SCAN single point with band energies (24 atoms, 54 k-points, bands at 4 k-points): 52 s on 4 vCPUs (Intel Xeon).", "Our DFT code, r²SCAN DFPT Γ-point phonons, permittivity and Born charges with their ground state (24 atoms, 32 k-points, further k-points of its own for the field's response): 95 s on 16 vCPUs (AMD EPYC).", "pydefect, finite-size charge corrections, 14 runs: 2 to 3 s each on 4 vCPUs (Intel Xeon), summing to 29 s.", "Its runs, timed or not, include those on the perfect crystal, and any on an element, but not those behind its hull of competing phases."]}}